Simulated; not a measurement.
{"material": "amorphous SiO₂/largely crystalline HfO₂ with an oxide layer of 50% Rb and 50% Zr", "family": "dipole layers between amorphous silica and largely crystalline hafnia", "design": {"dopant": "Rb", "codopant": "Zr", "share": 50}, "added_cations_1e14_per_cm2": {"Rb": 3.63, "Zr": 3.63}, "method": "Learned potentials made this structure. NEP89 quenched the two films, and PET-MAD relaxed them, and then, with every mass set to 25 u, melted the middle of the stack at 5000 K, held it at 3200 K for 4.5 ps, cooled it to 1400 K in 9 ps and then to 100 K, and relaxed it. r²SCAN at 500 eV (PAW, Γ point, dipole correction) then relaxed it for up to 12 steps, towards 0.12 eV/Å. Atoms tagged 0 stayed where the potentials put them, and those tagged 2 moved as one body. The undoped stacks' and crystalline oxides' values were calculated beforehand in the DFT code, with the same PAW files. A threshold shift is the vacuum step of a blank, which is the same stack with a layer of HfO₂, less this stack's.", "check_against_measurements": "This method missed its check: for six elements, differences between mean shifts were 0.32 V off, where 0.25 was allowed and predicting no change gives 0.44. That supports a large change's direction, and not its size. The other quantities are unchecked. No measured shift was compared for Rb. No measured shift was compared for Zr.", "limits": "There is no silicon channel, gate metal or fixed charge, and the layer was put at the interface by hand. The potentials have no explicit long-range electrostatics. PET-MAD's energies favour large dipoles more than r²SCAN's do, so it probably exaggerates differences between layers. The slab's free faces can set its gap. The melt's height is fixed by an assumed volume for each oxide, which the added thickness mostly repeats.", "note": "This is one small glass. Its step scatters from glass to glass by 0.6 to 1.2 V, depending on the layer, so only the mean of many is a prediction. A state's shares are as the DFT code divides it among the atoms, and another division would give other shares.", "zero_of_the_shifts": "The blank only adds HfO₂ to HfO₂, which should shift nothing, yet its vacuum step lies 0.26 ± 0.05 V from that of the stack with no layer, for an unknown cause. So the zero of these shifts is unsure by about that much, and those from the blank were mostly more negative than the measured ones.", "threshold_shift_of_all_cells_V": {"mean": -1.13, "standard_error": 0.084, "cells": 127, "mean_from_the_stack_with_no_layer": -0.869}, "r2SCAN": {"vacuum_step_hafnia_less_silica_eV": -2.008, "slab_gap_eV": 2.814, "highest_filled_state_shares": {"O": 0.94, "Si": 0.05, "Hf": 0.0, "Zr": 0.0, "Rb": 0.01}, "lowest_empty_state_shares": {"O": 0.41, "Si": 0.0, "Hf": 0.57, "Zr": 0.02, "Rb": 0.0}, "threshold_shift_V": 0.368, "largest_force_left_eV_per_angstrom": 0.105, "dopants": {"Rb": {"effective_coordination_number": 6.06, "oxygen_bond_angstrom": 2.937, "share_of_its_oxygens_on_Si": 0.72, "share_of_its_oxygens_on_Hf": 0.28}, "Zr": {"effective_coordination_number": 4.63, "oxygen_bond_angstrom": 2.037, "share_of_its_oxygens_on_Si": 0.29, "share_of_its_oxygens_on_Hf": 0.59}}, "Si_O_Si_bridges": 43, "oxygens_on_one_Si": 10, "O_O_bonds": 0}, "HSE06_on_that_structure": {"vacuum_step_hafnia_less_silica_eV": -2.154, "slab_gap_eV": 3.869}, "structure_from_the_learned_potentials": {"cell_angstrom": [10.5, 10.5, 29.0], "elements": "O O Si O Si O Si O O O O Si O Si O O Si O O O O O O Si O O O O Si O O O Si Si Si O O Si O O Si O Si O O Si Si O O Si O Si Si O Si Si O O O O O O O O O O O Si O O Si Si O O Hf Hf O O O Hf Hf O O O O Hf Hf O Hf O Hf Hf O O O O O O O Hf Hf O O O O O O O O O Hf Hf O O O Hf Hf O O Hf O Hf O O O O Hf O Hf Hf O Hf Hf O O O O O Hf O Hf O O O Zr O O Zr O Rb O O Rb Rb O O Zr Rb O Zr O O", "tags": "000011001110110101010000001100001000010110110011101011110100011001001010111221221112122122212111212211112111122112121222212221112221122212121221111111111111111111", "positions_angstrom": [[2.664, 7.051, 7.366], [5.564, 3.476, 7.837], [6.219, 0.589, 6.867], [2.446, 10.055, 8.777], [3.11, 3.511, 13.554], [8.153, 9.956, 10.038], [6.163, 3.412, 6.336], [1.375, 8.033, 5.333], [8.14, 9.582, 17.705], [6.75, 6.724, 9.979], [9.812, 8.155, 11.531], [8.824, 4.387, 7.154], [5.044, 5.704, 11.644], [5.316, 4.131, 11.54], [7.292, 1.156, 7.979], [0.699, 5.693, 11.217], [5.41, 6.345, 5.843], [4.113, 7.145, 9.681], [6.736, 7.254, 5.534], [0.225, 10.151, 10.119], [0.376, 8.959, 7.584], [8.032, 5.595, 7.834], [9.531, 3.603, 8.395], [0.558, 3.048, 8.417], [3.46, 4.846, 8.415], [6.916, 9.828, 6.132], [4.557, 3.366, 12.76], [5.83, 0.831, 10.306], [0.179, 8.973, 5.986], [4.008, 6.889, 5.149], [3.392, 2.081, 8.437], [5.607, 4.732, 5.519], [0.704, 4.052, 11.361], [7.649, 8.38, 6.324], [3.836, 6.4, 8.292], [9.908, 4.815, 6.014], [5.872, 1.86, 5.87], [9.406, 9.731, 11.047], [5.21, 6.528, 7.441], [1.248, 7.826, 9.779], [8.203, 2.951, 11.679], [7.77, 8.082, 7.935], [5.334, 7.092, 10.787], [9.372, 6.643, 9.573], [9.162, 8.438, 5.687], [3.307, 0.58, 7.815], [7.916, 6.795, 8.884], [9.131, 10.459, 12.444], [9.624, 2.593, 15.68], [0.934, 4.253, 5.908], [1.854, 3.572, 12.434], [4.21, 3.451, 8.701], [7.257, 0.842, 9.66], [9.955, 8.922, 15.64], [1.053, 9.257, 9.022], [8.406, 9.103, 16.139], [0.987, 2.714, 5.287], [4.609, 3.467, 10.255], [1.383, 4.032, 7.438], [1.86, 5.415, 5.275], [4.829, 0.07, 7.563], [1.065, 3.223, 9.966], [8.228, 2.0, 10.389], [2.594, 0.757, 6.36], [7.766, 3.491, 6.355], [6.941, 3.987, 11.592], [0.278, 0.039, 5.479], [2.464, 6.873, 5.745], [5.483, 8.273, 11.784], [0.528, 1.597, 7.668], [0.058, 7.042, 10.562], [1.073, 1.298, 6.138], [2.678, 8.959, 18.051], [4.883, 5.651, 18.085], [8.888, 5.386, 19.461], [2.49, 8.736, 23.431], [1.02, 8.739, 22.037], [2.544, 10.464, 20.067], [8.991, 8.747, 21.83], [2.492, 1.734, 23.43], [9.012, 8.761, 19.635], [1.583, 0.436, 16.586], [7.273, 1.818, 18.499], [1.345, 10.487, 23.851], [2.386, 5.086, 18.363], [2.492, 5.232, 23.428], [10.408, 3.485, 22.315], [2.238, 2.019, 18.487], [7.745, 5.238, 23.414], [3.79, 6.985, 23.8], [5.154, 6.986, 22.325], [3.786, 1.628, 19.661], [3.788, 10.485, 23.805], [10.169, 1.503, 18.193], [10.17, 6.926, 20.11], [4.937, 6.728, 15.938], [8.991, 1.736, 21.833], [4.591, 0.981, 17.798], [1.023, 5.235, 22.032], [5.152, 10.486, 22.327], [3.823, 5.384, 19.726], [7.691, 10.305, 20.047], [2.474, 7.104, 19.887], [10.243, 0.006, 20.192], [3.737, 8.74, 21.844], [4.558, 3.469, 20.14], [2.224, 6.986, 16.54], [4.97, 7.056, 20.261], [4.408, 3.426, 16.626], [6.267, 8.738, 22.031], [5.156, 3.485, 22.324], [1.176, 0.03, 18.609], [9.552, 3.509, 19.957], [6.269, 1.734, 22.038], [0.136, 8.714, 18.351], [10.41, 6.987, 22.313], [3.807, 8.717, 19.746], [9.042, 6.99, 23.783], [6.599, 10.484, 23.849], [7.744, 8.738, 23.416], [8.995, 5.238, 21.83], [6.521, 6.752, 17.616], [1.344, 3.486, 23.851], [9.04, 10.489, 23.793], [3.741, 1.733, 21.844], [5.077, 10.464, 20.141], [3.827, 8.268, 16.471], [3.236, 9.32, 14.953], [7.746, 1.735, 23.42], [10.406, 10.489, 22.317], [3.789, 3.482, 23.8], [6.395, 0.041, 18.499], [8.837, 1.585, 19.707], [6.269, 5.238, 22.03], [6.6, 3.49, 23.846], [1.347, 6.984, 23.846], [1.794, 3.512, 16.329], [9.039, 3.488, 23.786], [1.19, 6.874, 18.38], [3.741, 5.232, 21.844], [3.137, 1.96, 16.46], [1.023, 1.738, 22.035], [6.601, 6.988, 23.844], [5.312, 8.66, 17.985], [0.113, 3.259, 17.229], [3.116, 2.119, 14.427], [7.716, 7.263, 19.246], [9.212, 1.08, 14.177], [7.584, 5.092, 17.975], [7.491, 6.93, 13.212], [10.289, 5.321, 17.963], [0.66, 0.568, 13.954], [5.888, 0.048, 12.927], [3.111, 0.956, 11.241], [9.676, 3.686, 11.795], [7.898, 10.377, 15.214], [3.45, 5.139, 16.432], [6.922, 3.179, 16.005], [8.008, 2.288, 13.161], [1.247, 9.706, 15.113], [7.563, 7.71, 16.071], [3.142, 4.843, 14.443]]}, "structure_after_r2SCAN": {"cell_angstrom": [10.5, 10.5, 29.0], "elements": "O O Si O Si O Si O O O O Si O Si O O Si O O O O O O Si O O O O Si O O O Si Si Si O O Si O O Si O Si O O Si Si O O Si O Si Si O Si Si O O O O O O O O O O O Si O O Si Si O O Hf Hf O O O Hf Hf O O O O Hf Hf O Hf O Hf Hf O O O O O O O Hf Hf O O O O O O O O O Hf Hf O O O Hf Hf O O Hf O Hf O O O O Hf O Hf Hf O Hf Hf O O O O O Hf O Hf O O O Zr O O Zr O Rb O O Rb Rb O O Zr Rb O Zr O O", "tags": "000011001110110101010000001100001000010110110011101011110100011001001010111221221112122122212111212211112111122112121222212221112221122212121221111111111111111111", "positions_angstrom": [[2.664, 7.051, 7.366], [5.564, 3.476, 7.837], [6.219, 0.589, 6.867], [2.446, 10.055, 8.777], [3.205, 3.534, 13.432], [8.139, 9.92, 10.016], [6.163, 3.412, 6.336], [1.375, 8.033, 5.333], [8.233, 9.627, 17.533], [6.784, 6.712, 9.98], [9.825, 8.136, 11.5], [8.824, 4.387, 7.154], [5.1, 5.689, 11.613], [5.398, 4.123, 11.485], [7.292, 1.156, 7.979], [0.723, 5.694, 11.188], [5.41, 6.345, 5.843], [4.128, 7.145, 9.68], [6.736, 7.254, 5.534], [0.215, 10.148, 10.105], [0.376, 8.959, 7.584], [8.032, 5.595, 7.834], [9.531, 3.603, 8.395], [0.558, 3.048, 8.417], [3.46, 4.846, 8.415], [6.916, 9.828, 6.132], [4.691, 3.358, 12.731], [5.869, 0.88, 10.315], [0.179, 8.973, 5.986], [4.008, 6.889, 5.149], [3.392, 2.081, 8.437], [5.607, 4.732, 5.519], [0.754, 4.056, 11.319], [7.649, 8.38, 6.324], [3.836, 6.4, 8.292], [9.908, 4.815, 6.014], [5.872, 1.86, 5.87], [9.398, 9.703, 11.013], [5.21, 6.528, 7.441], [1.275, 7.833, 9.768], [8.275, 2.932, 11.624], [7.77, 8.082, 7.935], [5.361, 7.088, 10.768], [9.405, 6.643, 9.533], [9.162, 8.438, 5.687], [3.307, 0.58, 7.815], [7.934, 6.797, 8.874], [9.098, 10.398, 12.422], [9.721, 2.606, 15.519], [0.934, 4.253, 5.908], [1.952, 3.595, 12.334], [4.21, 3.451, 8.701], [7.283, 0.835, 9.648], [9.945, 9.29, 15.341], [1.055, 9.261, 9.013], [8.416, 9.232, 15.943], [0.987, 2.714, 5.287], [4.626, 3.463, 10.244], [1.383, 4.032, 7.438], [1.86, 5.415, 5.275], [4.829, 0.07, 7.563], [1.096, 3.212, 9.943], [8.314, 1.956, 10.356], [2.594, 0.757, 6.36], [7.766, 3.491, 6.355], [7.023, 3.979, 11.499], [0.278, 0.039, 5.479], [2.464, 6.873, 5.745], [5.521, 8.261, 11.771], [0.528, 1.597, 7.668], [0.084, 7.038, 10.528], [1.073, 1.298, 6.138], [2.784, 9.046, 17.808], [4.968, 5.719, 17.859], [8.971, 5.456, 19.195], [2.581, 8.792, 23.191], [1.11, 8.795, 21.797], [2.636, 10.51, 19.839], [9.081, 8.803, 21.59], [2.583, 1.79, 23.19], [9.103, 8.815, 19.4], [1.679, 0.509, 16.351], [7.373, 1.878, 18.258], [1.435, 10.543, 23.611], [2.464, 5.133, 18.169], [2.582, 5.288, 23.188], [10.498, 3.541, 22.075], [2.319, 2.078, 18.291], [7.835, 5.294, 23.175], [3.88, 7.041, 23.56], [5.245, 7.042, 22.085], [3.872, 1.682, 19.442], [3.879, 10.541, 23.566], [10.266, 1.532, 17.974], [10.266, 6.984, 19.876], [5.043, 6.801, 15.713], [9.082, 1.792, 21.593], [4.677, 1.045, 17.59], [1.114, 5.291, 21.792], [5.243, 10.542, 22.087], [3.92, 5.444, 19.493], [7.774, 10.368, 19.829], [2.576, 7.18, 19.643], [10.337, 0.041, 19.955], [3.827, 8.796, 21.605], [4.655, 3.525, 19.912], [2.318, 7.05, 16.324], [5.071, 7.118, 20.023], [4.503, 3.491, 16.408], [6.357, 8.794, 21.791], [5.246, 3.541, 22.084], [1.271, 0.069, 18.371], [9.627, 3.568, 19.68], [6.359, 1.79, 21.798], [0.222, 8.758, 18.085], [10.5, 7.043, 22.073], [3.906, 8.78, 19.498], [9.132, 7.046, 23.543], [6.689, 10.54, 23.609], [7.834, 8.794, 23.176], [9.085, 5.294, 21.59], [6.602, 6.823, 17.385], [1.435, 3.542, 23.611], [9.13, 10.545, 23.553], [3.831, 1.789, 21.604], [5.172, 10.53, 19.913], [3.91, 8.33, 16.22], [3.334, 9.387, 14.7], [7.837, 1.791, 23.18], [10.497, 10.545, 22.078], [3.879, 3.538, 23.56], [6.487, 0.113, 18.275], [8.93, 1.632, 19.462], [6.359, 5.294, 21.79], [6.69, 3.546, 23.606], [1.437, 7.04, 23.606], [1.885, 3.578, 16.154], [9.13, 3.544, 23.546], [1.281, 6.924, 18.154], [3.831, 5.288, 21.604], [3.231, 2.021, 16.284], [1.113, 1.794, 21.796], [6.691, 7.044, 23.604], [5.406, 8.727, 17.748], [0.199, 3.317, 17.041], [3.168, 2.13, 14.275], [7.811, 7.311, 19.018], [9.258, 1.043, 14.097], [7.671, 5.165, 17.707], [7.552, 6.863, 13.09], [10.374, 5.399, 17.721], [0.747, 0.689, 13.69], [5.897, 0.06, 12.884], [3.138, 0.948, 11.217], [9.743, 3.665, 11.773], [7.753, 10.509, 15.148], [3.538, 5.193, 16.23], [7.006, 3.264, 15.722], [8.058, 2.275, 13.104], [1.355, 9.83, 14.828], [7.695, 7.781, 15.86], [3.22, 4.897, 14.27]]}, "run_times": ["melt and quench of 2 cells with the learned potential PET-MAD, 64 runs (162 atoms): 2,123 to 4,220 s each on 4 vCPUs (AMD EPYC, Intel Xeon).", "r²SCAN relaxation, 127 runs (162 atoms): 100 to 1,238 s each on 16 vCPUs (AMD EPYC, Intel Xeon).", "HSE06 single point, 4 runs (162 atoms): 411 to 592 s each on 16 vCPUs (AMD EPYC)."]}